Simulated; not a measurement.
{"formula": "Ba2YAuO6", "space_group": "Fm-3m", "property": "Seebeck coefficient against doping and temperature", "of": {"carriers": "electrons"}, "method": {"name": "Boltzmann equation at a constant relaxation time, on r²SCAN's bands with spin–orbit coupling", "program": "The DFT code and BoltzTraP2 26.3.1", "known_error": "In our only tests with gaps over 1 eV in r²SCAN, on three oxides and TiCoSb, whose gaps reach 2.2 eV, it fell short of all 14 measured coefficients, typically by a third."}, "notes": ["BoltzTraP2 interpolated the bands from 155 k-points that symmetry leaves distinct, and misses further points near the edges by about 1 meV.", "Each mass is that of one parabolic band with as many electrons and the same conductivity or Seebeck coefficient.", "While one sign of carrier conducts, the coefficient depends on how the relaxation time changes with energy, and not on its length. The second set of values has scattering in proportion to the density of states, which in doped crystals missed measurements by more, nearly always falling short, and sometimes had the wrong sign.", "Doping only moves the Fermi level in the static crystal's bands, which is crude at 10²¹ per cm³. Phonon drag and polarons are left out, and whether the crystal can be so doped or so heated isn't calculated.", "The remaining notes are on the crystal's structure and ground state.", "In our tests on compounds of Rh, Ir, Pd, Pt or Au with oxygen or a halogen, the gap in r²SCAN was typically 30 to 50% narrower than HSE06's, which may itself be too wide."], "caution": "Some of these results are doubtful; see the notes after them.", "structure": {"cell": {"a": 8.388}, "sites": [["Ba", "8c", 0.25, 0.25, 0.25], ["Y", "4a", 0, 0, 0], ["Au", "4b", 0.5, 0.5, 0.5], ["O", "24e", 0.2622, 0, 0]], "relaxed_in": "r²SCAN", "starting_structure": "a calculated one from the Open Quantum Materials Database"}, "values": {"net_doping_per_cm3": [1e+18, 1e+19, 1e+20, 1e+21], "seebeck_coefficient_microvolt_per_K": {"300 K": [-648, -449, -252, -81], "600 K": [-723, -525, -328, -144], "900 K": [-770, -572, -374, -183]}, "seebeck_coefficient_with_scattering_by_density_of_states_microvolt_per_K": {"300 K": [-624, -425, -229, -43], "600 K": [-686, -487, -290, -101], "900 K": [-730, -532, -334, -145]}, "conductivity_over_relaxation_time_1e18_per_ohm_m_s": {"300 K": [0.049, 0.49, 4.9, 41], "600 K": [0.042, 0.42, 4.2, 37], "900 K": [0.037, 0.37, 3.6, 33]}, "fermi_level_above_the_conduction_band_bottom_eV": {"300 K": [-0.14, -0.08, -0.01, 0.09], "600 K": [-0.32, -0.21, -0.08, 0.07], "900 K": [-0.53, -0.35, -0.17, 0.03]}, "conductivity_mass_in_electron_masses": {"300 K": [0.57, 0.57, 0.58, 0.68], "600 K": [0.67, 0.67, 0.68, 0.76], "900 K": [0.77, 0.77, 0.78, 0.84]}, "seebeck_mass_in_electron_masses": {"300 K": [3.3, 3.3, 3.2, 2.8], "600 K": [3.0, 3.0, 3.0, 2.9], "900 K": [2.8, 2.8, 2.8, 2.8]}, "highest_power_factor_over_relaxation_time_1e10_W_per_m_K2_s": {"300 K": 36, "600 K": 78, "900 K": 110}, "doping_at_that_power_factor_per_cm3": {"300 K": 3e+20, "600 K": 8e+20, "900 K": 1e+21}, "seebeck_coefficient_at_that_power_factor_microvolt_per_K": {"300 K": -169, "600 K": -163, "900 K": -183}, "gap_of_these_bands_eV": 2.06}, "ground_state": {"method": "r²SCAN", "program": "dft", "energy_above_hull_meV_per_atom": 0, "magnetic_order": "none"}, "notes_on_the_results": {"notes": ["The bands have a gap of 2.06 eV, against a gap of 2.14 eV without spin–orbit coupling.", "Within 0.3 eV of their bottom, the conduction bands have minima at Γ (one valley, shared by 2 bands) and at X (3 valleys, 0.15 eV higher). Valleys with a barrier of under 15 meV between them count as one.", "The highest power factor is sought among the dopings of 10¹⁷ to 10²¹ per cm³ that give the coefficient the carriers' own sign, and leave the Fermi level within 0.5 eV of the gap. At 900 K it is still rising at one of those limits."]}, "run_times": {"this_property": ["r²SCAN+SOC single point with band energies, 3 runs (10 atoms, 4×4×4 k-mesh): from 6 s (bands at 20 k-points) to 15 s (bands at 82 k-points) on 16 vCPUs (Intel Xeon), summing to 33 s.", "BoltzTraP2, band interpolation and Boltzmann transport (10 atoms, 12 bands, 155 irreducible k-points): 7 s on 4 vCPUs (AMD EPYC).", "BoltzTraP2, band interpolation and search for valleys (10 atoms, 12 bands, 155 irreducible k-points): 3 s on 4 vCPUs (AMD EPYC).", "Together these used 9.5 vCPU-minutes."]}}